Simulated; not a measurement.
{"fragment": "HI", "formula": "HI", "covered_by": "(EtCp)*, 3 in the cell, or 1.9 a nm²", "abbreviations": {"EtCp": "ethylcyclopentadienyl, C7H9"}, "face": "Ru(0001)", "about": "Part of a network of reactions for the thermal atomic layer deposition of Ru on itself. The slab was cut from the crystal at rev-vdW-DF2's lattice (a = 2.711, c = 4.276 Å), and is 6.4 Å thick, with its lowest 50% of atoms held. In rev-vdW-DF2's tests of this slab with Cl, CO and an adatom, a finer k-mesh than the energies' moved an energy of adsorption by up to 0.01 eV (0.5%), a wider cell (where the site was the same) by 0.01 eV (0.6%), and more held layers by 0.07 eV (3.3%), where the percentages are of those energies' mean size.", "method": "Plane-wave PAW DFT in our DFT code. rev-vdW-DF2 made the structures and vibrations, from starts that learned potentials proposed, and r²SCAN+rVV10, optB88-vdW and RPBE are single points on those structures. optB88-vdW is close kin to rev-vdW-DF2, so their agreement shows little. RPBE has no dispersion, so it binds large fragments too weakly, to the slab and to each other. A star marks what is adsorbed. Energies are electronic, with no zero-point energy unless they say so. PET-MAD ran with D3 dispersion. The slab is Ru100, with its lowest 50 atoms held, in a cell of 1.59 nm² by 25 Å, with a dipole correction. Its k-mesh is 2×2 shifted for structures and 3×3 shifted for energies, which are extrapolated from a Gaussian smearing of 0.2 eV. Each energy had a search for lower electronic states. rev-vdW-DF2's also tested for a magnet, and the other methods have spin only where it found one. In a bond or a structure the slab's atoms are marked (s) and the layer's (l), and z is from the slab's highest atom under the layer alone. Atoms count as bonded within 1.22 times the sum of their covalent radii plus 0.1 Å, and hollows of different stacking aren't told apart. Wavenumbers are with the slab held still, so by the reduced mass the stretch of a bond to one of its atoms is too low, by up to about half where that atom is much the lighter. The layer is held still too, so the stretch of a heavy atom's bond to one of its light atoms can be several times too low. The layer's copies are spectators, and whatever the equation names is added to them. Every structure has that same count, which stay whole on the slab but are arranged anew, and its energy is taken against the layer alone, as its own search arranged it, which needn't be the lowest way. What is added can squeeze the spectators into the rest of a small cell, which can cost more than on a wide face at this coverage. Only a metal atom that is added, bare or in a complex, may bond to spectators, and not if one of its ligands is their like. Any other bond to one counts as another species, and so as another step. Whether such a layer would form, or last at a process's temperature, isn't tested here.", "the_layer_alone_in_rev-vdW-DF2": {"copies_by_their_bonds": {"C to 1 Ru (×4); C to 2 Ru": 2, "C to 1 Ru (×5)": 1}}, "known_errors": ["Against 9 binding energies of H, O and small molecules on Ru, Rh and Ir, derived from measurements, the mean absolute error was 0.33 eV (29% of the mean size) in rev-vdW-DF2, 0.49 (43%) in r²SCAN+rVV10, 0.33 (29%) in optB88-vdW and 0.29 (25%) in RPBE. In rev-vdW-DF2, all of them were too strong. RPBE's error is mostly that of NH₃ and two alkanes, which it binds too weakly or not at all. In rev-vdW-DF2, 7 differences between them of over 0.2 eV (0.61 on average) were 25% off, and 100% had the right sign. So rev-vdW-DF2 missed our pass mark (0.2 eV and 25%, with differences under 50% off and 85% right in sign). Trends between faces are barely tested. No measured case had a halogen, a precursor or a large ligand, or was on Mo or a compound.", "That check is of clean faces. Among spectators only two values were checked, water's binding among O on Ru and CO's barrier to burning among O on Rh (with 0.44 of a layer, against the measured 0.5), and the mean absolute error was 0.18 eV (20% of the mean size) in rev-vdW-DF2, 0.33 (37%) in r²SCAN+rVV10, 0.18 (21%) in optB88-vdW and 0.27 (30%) in RPBE. These are too few for a pass.", "A lower arrangement may exist. A fragment that is no step's reactant has seldom had such a start.", "Of 161 random states and tops on covered faces, a search twice as long from another seed found one lower by over 0.1 eV for 29 (18%), by 1.12 eV at most, and only a higher one for 25. It found one for 1 of the 2 that had none.", "In 14 random cases with no spin in the narrower cells, VASP's r²SCAN+rVV10 gave the saddles' heights over their two ends within 0.008 eV of this program's on average (1.0% of their mean size), and 0.04 eV at worst."], "search": "The learned potential PET-MAD relaxed 69 starts, and then 64 changes to the lowest. Some were set aside, as it broke up (19 starts). Another learned potential relaxed the lowest again. DFT relaxed 4 of the proposed structures.", "reaction": "HI(g) → HI*", "its_energy_eV": {"covered": {"rev-vdW-DF2": -0.69, "r²SCAN+rVV10": -0.8, "optB88-vdW": -0.68, "RPBE": 0.14, "range": "0.94 eV, 163% of their mean size (0.12 eV without RPBE)", "signs": "differ, but only by RPBE's"}, "clean": {"rev-vdW-DF2": -0.78, "r²SCAN+rVV10": -0.9, "optB88-vdW": -0.77, "RPBE": -0.17}}, "rise_from_the_clean_face_eV": {"rev-vdW-DF2": 0.09, "r²SCAN+rVV10": 0.09, "optB88-vdW": 0.09, "RPBE": 0.32, "range": "0.23 eV, 156% of their mean size (0.00 eV without RPBE)", "signs": "agree"}, "in_rev-vdW-DF2": {"bonded": "I to 3 Ru", "bonded_on_the_clean_face": "I to 1 Ru", "bonds_to_the_slab_Å": {"I1–Ru(s)": [2.71, 2.73, 3.13]}, "own_bonds_Å": {"I1–H2": 1.79}, "bader_charge_e": -0.05, "bader_charges_e": {"I1": 0.12, "H2": -0.17}, "work_function_eV": {"the_layer_alone": 3.76, "with_it": 3.64}, "wavenumbers_cm-1": "43 62 104 303 377 1274", "to_the_nearest_spectators_Å": ["I1–H(l) 3.46", "I1–H(l) 3.53", "I1–H(l) 3.61"], "structure_Å": "I1 0.00 0.00 2.22; H2 0.04 -1.50 3.18; Ru(s) -1.38 -0.30 -0.11; Ru(s) 1.34 -0.33 -0.12; Ru(s) -0.03 2.07 -0.12; H(l) 3.41 -0.53 2.50; H(l) -2.80 2.15 2.18; H(l) -1.67 -3.19 2.49"}, "notes": ["Some of the clean face's values are from a cell of another width."], "doubts": ["Some of these results are doubtful; see the notes after them."], "notes_on_the_results": {"doubts": ["In rev-vdW-DF2 2 of 3 starts of HI* on the clean face didn't stay as they were. The lowest of those became H* + I*, 2.30 eV below the given state, which may be short-lived."]}, "run_times": ["a search for a fragment's layers with the learned potential PET-MAD (244 atoms): 4,527 s on 16 vCPUs (AMD EPYC).", "anneals by molecular dynamics, and relaxations with a learned potential, and not DFT (148 atoms): 138 s on one shared H100.", "relaxations with a learned potential, and not DFT, 2 runs (148 to 150 atoms): 2 s each on one shared H100.", "rev-vdW-DF2 relaxation of a slab in our DFT code, 8 runs (148 to 150 atoms): 326 to 856 s each on 16 vCPUs (AMD EPYC, Intel Xeon).", "rev-vdW-DF2 single point on a slab in our DFT code, with a search for lower electronic states, 4 runs (148 to 150 atoms): 71 to 1,177 s each on 16 vCPUs (AMD EPYC, Intel Xeon).", "a search for a fragment's poses with the learned potential PET-MAD (102 atoms): 327 s on 16 vCPUs (Intel Xeon).", "a search for a fragment's poses among spectators with the learned potential PET-MAD (150 atoms): 958 s on 16 vCPUs (Intel Xeon).", "r²SCAN+rVV10 single point on a slab in our DFT code, with a search for lower electronic states, 2 runs (148 to 150 atoms): 371 to 442 s each on 16 vCPUs (AMD EPYC, Intel Xeon).", "optB88-vdW single point on a slab in our DFT code, with a search for lower electronic states, 2 runs (148 to 150 atoms): 144 to 160 s each on 16 vCPUs (AMD EPYC, Intel Xeon).", "RPBE single point on a slab in our DFT code, with a search for lower electronic states, 2 runs (148 to 150 atoms): 97 to 109 s each on 16 vCPUs (AMD EPYC).", "rev-vdW-DF2 force constants of an adsorbate by finite differences in our DFT code (150 atoms): 618 s on 16 vCPUs (AMD EPYC)."]}